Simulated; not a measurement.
{"formula": "YCoGa5", "space_group": "P4/mmm", "property": "Bader charges", "method": {"name": "r²SCAN, with Bader's analysis of the density", "program": "our DFT code", "known_error": "In our tests on over 100 crystals, our DFT code's and VASP's mean charges of an element differed by 0.01 e in the median, and by about 0.3 e at most, in perchlorates, where our DFT code's match a calculation with all the electrons."}, "notes": ["Sites are numbered by element in the order of the structure's list, and are given only where an element's atoms differ by 0.05 e or more.", "A Bader charge is not an oxidation state: in a salt it's usually smaller, and in an alloy it also counts how the atoms share the space.", "Our own script averages the atoms' charges, and gives any maximum of the density on a bond between two like atoms of a non-metal or metalloid to those atoms.", "Electrons between the atoms, as in an electride, count as an atom's unless the density has a maximum there."], "values": {"mean_charges_e": {"Y": 1.49, "Co": -0.57, "Ga": -0.18}, "charges_of_unlike_sites_e": {"Ga1": -0.57, "Ga2": -0.09}, "mean_basin_volumes_Å3": {"Y": 14.7, "Co": 14.0, "Ga": 18.0}}, "structure": {"cell": {"a": 4.186, "c": 6.762}, "sites": [["Y", "1a", 0, 0, 0], ["Co", "1b", 0, 0, 0.5], ["Ga", "1c", 0.5, 0.5, 0], ["Ga", "4i", 0, 0.5, 0.3123]], "relaxed_in": "r²SCAN", "starting_structure": "a calculated one from the Materials Project"}, "ground_state": {"method": "r²SCAN", "program": "our DFT code", "energy_above_hull_meV_per_atom": 0, "magnetic_order": "none"}, "run_times": {"this_property": ["Our DFT code, r²SCAN single point with Bader charges (7 atoms, 720 k-points): 12 s on 4 vCPUs (AMD EPYC)."]}}